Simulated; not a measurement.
{"formula": "CdIn2I2Cl2", "space_group": "C2/m", "property": "electric field gradients and quadrupole couplings", "method": {"name": "r²SCAN+rVV10", "program": "dft", "known_error": "In our tests on 74 crystals, 83 quadrupole couplings of various elements lay typically 10% from the measured ones, and within 25% four times in five, though small ones can be far off."}, "notes": ["The gradients are for atoms at rest. Vzz is the tensor's principal value of largest size. A coupling is the size of eQVzz/h, for the isotope's tabulated quadrupole moment Q (Stone, IAEA, INDC(NDS)-0833, 2021).", "Spin–orbit coupling is left out, which can move the gradients at and beside In and I. In our tests it moved some heavy elements' by next to nothing, and Bi's in Bi₂Se₃ by over half.", "The remaining notes are on the crystal's structure and ground state.", "The gap of a halide in r²SCAN+rVV10 is typically 25 to 35% too narrow, by our tests."], "values": {"sites": {"Cd": {"Vzz_1e21_V_per_m2": -1.97, "asymmetry": 0.28}, "In": {"Vzz_1e21_V_per_m2": -4.74, "asymmetry": 0.51, "isotope": "115In", "quadrupole_coupling_size_MHz": 88.6, "highest_NQR_line_MHz": 14.4}, "I": {"Vzz_1e21_V_per_m2": -20.9, "asymmetry": 0.25, "isotope": "127I", "quadrupole_coupling_size_MHz": 348, "highest_NQR_line_MHz": 103}, "Cl": {"Vzz_1e21_V_per_m2": 5.77, "asymmetry": 0.11, "Vzz_axis": "at 13° to its shortest bond (to Cd)", "isotope": "35Cl", "quadrupole_coupling_size_MHz": 11.4, "highest_NQR_line_MHz": 5.71}}}, "structure": {"cell": {"a": 14.882, "b": 4.296, "c": 8.741, "beta": 124.93}, "sites": [["Cd", "2a", 0, 0, 0], ["In", "4i", 0.1373, 0, 0.5708], ["I", "4i", 0.4363, 0, 0.1603], ["Cl", "4i", 0.2001, 0, 0.3043]], "relaxed_in": "r²SCAN+rVV10", "starting_structure": "a calculated one from the Alexandria database"}, "ground_state": {"method": "r²SCAN+rVV10", "program": "dft", "energy_above_hull_meV_per_atom": 38, "magnetic_order": "none"}, "notes_on_the_results": {"notes": ["By Löwdin's projections, Cl's p orbital along the axis of Vzz holds 1.80 electrons, and the two across it 1.84 each on average. These counts move charge from anions to cations, so they compare only between sites with like neighbours, and to about 0.03 electron. In our tests an imbalance of under 0.2 electron followed the gradient poorly."]}, "run_times": {"this_property": ["r²SCAN+rVV10 single point with electric field gradients (7 atoms, 189 k-points): 37 s on 4 vCPUs (Intel Xeon).", "r²SCAN+rVV10 single point (7 atoms, 189 k-points): 39 s on 4 vCPUs (Intel Xeon).", "Together these used 5.1 vCPU-minutes."]}}